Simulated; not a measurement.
{"formula": "Ga27As26N", "space_group": "P1", "property": "point defect", "of": {"defect": "N vacancy"}, "method": {"name": "r²SCAN supercell at one k-point, searched from several starting structures in PBEsol, corrected for its size, and set against HSE06's band edges", "program": "VASP 6.6.1, with our DFT code for the band edges and the permittivity, and pydefect 0.10.1 for the correction", "known_error": "Seven anion vacancies' levels were 0.6 eV from measured ones on average; formation energies were 0.5 eV off for Schottky and Frenkel pairs, nearly all in halides, and a like calculation of neutral oxygen vacancies was 0.8 eV off."}, "notes": ["But for a few atoms, the crystal's cell is nearly 27 copies of a smaller one. The smaller cell's bands and phonon branches are folded into this one's zone, so a gap may be direct, or a state or mode lie at Γ, only by that folding.", "N₂ is taken as no richer than at 1000 K and 1 bar, and all else is at 0 K."], "structure": {"cell": {"a": 6.882, "b": 13.181, "c": 14.335, "alpha": 67.9, "beta": 85.42, "gamma": 85.01}, "sites": [["Ga", "1a", 0, 0, 0], ["Ga", "1a", 0.0177, 0.1609, 0.4059], ["Ga", "1a", 0.0405, 0.0774, 0.6989], ["Ga", "1a", 0.1148, 0.2237, 0.1156], ["Ga", "1a", 0.1475, 0.2975, 0.8168], ["Ga", "1a", 0.1812, 0.3713, 0.5194], ["Ga", "1a", 0.2198, 0.4449, 0.2231], ["Ga", "1a", 0.2599, 0.5225, 0.9256], ["Ga", "1a", 0.2938, 0.5942, 0.6295], ["Ga", "1a", 0.3386, 0.6636, 0.334], ["Ga", "1a", 0.3704, 0.7435, 0.0373], ["Ga", "1a", 0.4067, 0.8224, 0.7366], ["Ga", "1a", 0.4372, 0.8952, 0.4421], ["Ga", "1a", 0.482, 0.9686, 0.1477], ["Ga", "1a", 0.5194, 0.041, 0.8449], ["Ga", "1a", 0.573, 0.1292, 0.5289], ["Ga", "1a", 0.605, 0.1901, 0.2831], ["Ga", "1a", 0.6293, 0.2587, 0.9705], ["Ga", "1a", 0.6667, 0.3339, 0.6692], ["Ga", "1a", 0.7044, 0.3786, 0.3759], ["Ga", "1a", 0.7416, 0.4822, 0.0754], ["Ga", "1a", 0.7755, 0.5571, 0.7779], ["Ga", "1a", 0.8087, 0.6281, 0.4793], ["Ga", "1a", 0.8485, 0.6998, 0.1887], ["Ga", "1a", 0.8888, 0.7797, 0.8882], ["Ga", "1a", 0.9213, 0.8525, 0.5898], ["Ga", "1a", 0.9612, 0.9253, 0.2972], ["As", "1a", 0.0252, 0.804, 0.0298], ["As", "1a", 0.0615, 0.8817, 0.7291], ["As", "1a", 0.0897, 0.9627, 0.4333], ["As", "1a", 0.1371, 0.0294, 0.1391], ["As", "1a", 0.1745, 0.1032, 0.8408], ["As", "1a", 0.2103, 0.1797, 0.5378], ["As", "1a", 0.2466, 0.2488, 0.259], ["As", "1a", 0.2868, 0.3262, 0.9562], ["As", "1a", 0.3226, 0.3991, 0.6586], ["As", "1a", 0.368, 0.4664, 0.363], ["As", "1a", 0.3983, 0.5482, 0.066], ["As", "1a", 0.4342, 0.6257, 0.7666], ["As", "1a", 0.4671, 0.6983, 0.4716], ["As", "1a", 0.5096, 0.7718, 0.1768], ["As", "1a", 0.5456, 0.8452, 0.8783], ["As", "1a", 0.5833, 0.927, 0.577], ["As", "1a", 0.6216, 0.9983, 0.2883], ["As", "1a", 0.6572, 0.0671, 0.9875], ["As", "1a", 0.6947, 0.1435, 0.6832], ["As", "1a", 0.7669, 0.2855, 0.1136], ["As", "1a", 0.8032, 0.3612, 0.8104], ["As", "1a", 0.836, 0.4308, 0.5079], ["As", "1a", 0.8742, 0.5021, 0.2193], ["As", "1a", 0.9155, 0.5848, 0.917], ["As", "1a", 0.9494, 0.6567, 0.6188], ["As", "1a", 0.9932, 0.7295, 0.3248], ["N", "1a", 0.7264, 0.2146, 0.3984]], "relaxed_in": "r²SCAN", "starting_structure": "a calculated one from the Open Quantum Materials Database"}, "values": {"host_band_gap_eV": 1.07, "stable_charges": [1, -1], "transition_levels": [{"charges": "+1/-1", "above_valence_band_eV": 0.63, "below_conduction_band_eV": 0.44}], "formation_energy_with_fermi_level_at_valence_band_top_eV": {"+1": 0.72, "0": 1.57, "-1": 1.98, "-2": 3.4, "-3": 4.79}, "formation_energy_with_fermi_level_in_mid_gap_eV": 1.25, "growth_for_these_energies": {"favours_the_defect": "most", "chemical_potentials_from_elements_at_0_K_eV": {"N": -1.31}, "in_equilibrium_with": ["the phases into which the crystal would decompose, in its place", "elemental Ga", "solid GaN from the Materials Project"]}, "opposite_growth": {"chemical_potentials_from_elements_at_0_K_eV": {"N": -1.03}, "in_equilibrium_with": ["the phases into which the crystal would decompose, in its place", "N₂ gas at 1000 K and 1 bar"], "adds_to_formation_energy_eV": 0.28}, "capture_of_a_carrier": {"charge_before": 0, "captures": "electron", "zero_phonon_line_eV": 0.66, "relaxation_energy_eV": 0.31, "mean_phonon_energy_meV": 17, "huang_rhys_factor": 18.5, "classical_barrier_to_nonradiative_capture_eV": 0.1, "emission_peak_if_radiative_eV": 0.35, "emission_width_at_300_K_eV": 0.3}}, "ground_state": {"method": "r²SCAN", "program": "our DFT code", "energy_above_hull_meV_per_atom": 28, "magnetic_order": "none"}, "notes_on_the_results": {"notes": ["Charges from +3 to −3 were calculated, in a supercell of 108 atoms whose images lie 13.8 Å apart. There, at one mean-value k-point, away from Γ, VASP relaxed 18 defect structures with PBEsol, and then, with r²SCAN, the best at each charge that the defect held. A relaxation stops, often at its first step in the second functional, once it is predicted to gain under 4 meV more in the first or 8 meV in the second, and that gain is counted. One that runs out of steps may have up to 50 meV left. The size correction (after Kumagai and Oba) uses a static permittivity of 14.1.", "Aligned by the mean electrostatic potential, HSE06's valence-band top lies 0.16 eV below r²SCAN's, and its conduction-band bottom 0.25 eV above r²SCAN's, whose gap is 0.65 eV with the supercell's settings. Unless it is said below, a deep level stays put while those edges move, so its depth changes by that edge's shift.", "The level (+1/−1) takes more than one electron at once (negative U), and there the charge 0 lies 0.22 eV higher.", "At a charge of +1, its 4 nearest Ga (at first 2.05 Å away) move by up to 0.8 Å outwards and 0.1 Å inwards. At a charge of −1, its 4 nearest Ga (at first 2.05 Å away) move by under 0.05 Å on average.", "These energies put the crystal 28 meV per atom above its competing phases of other formulas, which is within the functional's error, so it is taken as level with them, which narrows the chemical potentials' range or fixes them.", "At a charge of 0 the defect can capture an electron from the conduction-band bottom, which frees 0.66 eV. The atoms then move, by 3.7 amu^½ Å in mass-weighted distance, and give 0.31 eV to phonons, so the emission peaks at 0.35 eV. Of that relaxation, 0.02 eV is the correction for the cell's size, mostly for the ions' polarisation beyond it. The motion and its forces are only those within the cell. By the forces that set off that motion, the phonons' mean energy is 17 meV, and so the Huang–Rhys factor is 19. That makes the band 0.17 eV wide at half its height in the cold, and 0.30 eV at 300 K. The two states' parabolas cross 0.10 eV up, which is the classical barrier to capture without light. Any error in HSE06's gap passes into these energies. This capture is at the level (0/−1), 0.41 eV above the valence-band top and 0.66 eV below the conduction-band bottom. That isn't among the levels above, since the state at a charge of 0 misses being stable by 0.22 eV where it comes nearest. In that state, with one unpaired electron and 47% of the atoms' spin on four Ga and two As, its 4 nearest Ga (at first 2.05 Å away) move about 0.05 Å outwards. Stiff modes rule the phonons' mean energy, so the Huang–Rhys factor is a lower bound. In our tests in GaN, this method's emission peaks were 0.15 to 0.9 eV too low.", "The remaining notes are on the crystal's structure and ground state.", "At its size, the gap in r²SCAN is typically 20 to 40% too narrow, by our tests, and can be under half the real one."]}, "run_times": {"this_property": ["Our DFT code, r²SCAN single point (54 atoms, 12 k-points): 3.2 min on 4 vCPUs (Intel Xeon Platinum 8375C).", "Our DFT code, HSE06 single point (54 atoms, 4 k-points): 11 min on 32 vCPUs (AMD EPYC).", "Our DFT code, r²SCAN single point with band energies (54 atoms, 20 k-points, bands at 4 k-points): 61 s on 16 vCPUs (AMD EPYC).", "Our DFT code, r²SCAN DFPT Γ-point phonons, permittivity and Born charges with their ground state (54 atoms, 36 k-points, further k-points of its own for the field's response): 2.4 h on 16 vCPUs (AMD EPYC).", "pydefect, finite-size charge corrections, 21 runs: 2 to 3 s each on 4 vCPUs, summing to 45 s.", "Its runs, timed or not, include those on the perfect crystal, and any on an element, but not those behind its hull of competing phases."]}}